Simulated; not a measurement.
{"formula": "Sr2PtCuP2", "space_group": "P-6m2", "property": "plasma frequency and Fermi velocity", "method": {"name": "r²SCAN", "program": "The DFT code and BoltzTraP2 26.3.1", "known_error": "In our tests on 28 metals, its plasma frequencies missed the measured ones by 13% in the median and were mostly too high, most of all in the magnets Fe and FeSn, at 1.7 and 2.6 times the measured."}, "notes": ["BoltzTraP2 interpolated the bands from 312 irreducible k-points. The sums over the Fermi surface are at 300 K, without spin–orbit coupling. The plasma frequency is Drude's, unscreened. All electrons are taken to have one mean free path λ, which isn't calculated. Correlations that make electrons heavier are left out."], "values": {"plasma_frequency_eV": 3.72, "rms_fermi_velocity_1e5_m_per_s": 6.72, "resistivity_times_mean_free_path_1e-16_ohm_m2": 27.3, "lowest_plasma_frequency_eV": 0.45, "highest_plasma_frequency_eV": 4.55, "resistivity_times_mean_free_path_along_best_axis_1e-16_ohm_m2": 18.6, "resistivity_times_mean_free_path_along_worst_axis_1e-16_ohm_m2": 421}, "structure": {"cell": {"a": 4.093, "c": 8.845}, "sites": [["Sr", "2g", 0, 0, 0.2523], ["Pt", "1c", "1/3", "2/3", 0], ["Cu", "1f", "2/3", "1/3", 0.5], ["P", "1d", "1/3", "2/3", 0.5], ["P", "1e", "2/3", "1/3", 0]], "relaxed_in": "r²SCAN", "starting_structure": "a calculated one from the Open Quantum Materials Database"}, "ground_state": {"method": "r²SCAN", "program": "dft", "energy_above_hull_meV_per_atom": 8, "magnetic_order": "none"}, "notes_on_the_results": {"notes": ["The plasma frequency is 4.55 eV in the ab plane and 0.45 along c, with a root mean square of 3.72. On their own k-mesh, these sums have 0.25 states per eV and atom at the Fermi level.", "The resistivity times λ is 18.6 × 10⁻¹⁶ Ω m² in the ab plane and 421 along c, with a harmonic mean of 27.3."]}, "run_times": {"this_property": ["r²SCAN single point with band energies, 2 runs (6 atoms, 500 k-points): 18 s (bands at 64 k-points) and 20 s (bands at 150 k-points) on 4 vCPUs (AMD EPYC).", "r²SCAN single point with band energies, 3 runs (6 atoms, 500 k-points): from 9 s (bands at 312 k-points) to 15 s (bands at 320 k-points) on 16 vCPUs (AMD EPYC), summing to 38 s.", "BoltzTraP2, band interpolation and Boltzmann transport, 3 runs (6 atoms, 4 bands): from 10 s (312 irreducible k-points) to 12 s (150 irreducible k-points) on 4 vCPUs (AMD EPYC), summing to 33 s.", "Together these used 15 vCPU-minutes."]}}